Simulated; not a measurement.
{"formula": "La12Ni6Bi", "space_group": "Im-3", "property": "Bader charges", "method": {"name": "r²SCAN, with Bader's analysis of the density", "program": "our DFT code", "known_error": "In our tests on over 100 crystals, our DFT code's and VASP's mean charges of an element differed by 0.01 e in the median, and by about 0.3 e at most, in perchlorates, where our DFT code's match a calculation with all the electrons."}, "notes": ["A Bader charge is not an oxidation state: in a salt it's usually smaller, and in an alloy it also counts how the atoms share the space.", "Our own script averages the atoms' charges, and gives any maximum of the density on a bond between two like atoms of a non-metal or metalloid to those atoms.", "Electrons between the atoms, as in an electride, count as an atom's unless the density has a maximum there.", "The values leave out spin–orbit coupling."], "structure": {"cell": {"a": 10.283}, "sites": [["La", "24g", 0, 0.1826, 0.3146], ["Ni", "12e", 0.1238, 0, 0.5], ["Bi", "2a", 0, 0, 0]], "relaxed_in": "r²SCAN", "starting_structure": "a calculated one from the Alexandria database"}, "values": {"mean_charges_e": {"La": 0.89, "Ni": -1.41, "Bi": -1.76}, "mean_basin_volumes_Å3": {"La": 29.0, "Ni": 23.3, "Bi": 49.1}, "electrons_outside_the_atoms_per_formula_unit": 0.48}, "ground_state": {"method": "r²SCAN", "program": "our DFT code", "energy_above_hull_meV_per_atom": 8, "magnetic_order": "none"}, "notes_on_the_results": {"notes": ["The density has maxima away from the nuclei, whose 0.48 electrons per formula unit belong to no atom."]}, "run_times": {"this_property": ["Our DFT code, r²SCAN single point with Bader charges (19 atoms, 6×6×6 k-mesh): 26 s on 16 vCPUs (AMD EPYC)."]}}